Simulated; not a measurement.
{"formula": "SrCa5Mg6", "space_group": "Cmmm", "property": "optical response and colour of a metal", "method": {"name": "r²SCAN", "program": "dft", "known_error": "In our tests on 21 metals, its reflectance near 633 nm missed the measured one by 4 percentage points in the median, but by 19 to 28 in copper, TiN and AuAl₂, and in an earlier test by 38 in VN."}, "notes": ["The spectrum is that of independent particles, without local fields or spin–orbit coupling. The free electrons' damping isn't calculated, but taken as 0.1 eV. The transitions between bands are smeared by 0.1 eV, and their lifetimes, which would smooth peaks and dips, are left out.", "A reflectance is a flat surface's at normal incidence, and the colour is that of its mirror reflection in daylight. They and ε are means over polarisations. The film is free-standing and has that mean ε, and the sunlight is AM1.5G. The sphere is far smaller than the wavelength, and a value for a range is a mean over photon energy. The dip is the lowest clear local minimum from 390 to 750 nm, and its place is only rough.", "The lowest plasmon is taken as the first energy at which ε₁ rises through zero with an ε₂ under 2, or under 5 if that zero is sharp. The strongest peak of energy loss can lie far higher. Over 8 eV ε₁ often grazes zero, so the plasmon can be many eV wide, and another zero could have counted. Its energy hasn't been tested against measurement."], "structure": {"cell": {"a": 5.661, "b": 16.987, "c": 8.05}, "sites": [["Sr", "2a", 0, 0, 0], ["Ca", "2d", 0, 0, 0.5], ["Ca", "4i", 0, 0.3328, 0], ["Ca", "4j", 0, 0.3355, 0.5], ["Mg", "4l", 0, 0.5, 0.2579], ["Mg", "8n", 0, 0.1705, 0.2579]], "relaxed_in": "r²SCAN", "starting_structure": "a calculated one from the Alexandria database"}, "values": {"unscreened_plasma_energy_of_free_electrons_eV": 5.03, "least_unscreened_plasma_energy_over_polarisations_eV": 4.79, "polarisation_of_plasmon_and_onset": "none, as they are those of the mean ε", "lowest_plasmon_eV": 9.61, "interband_onset_eV": null, "reflectance_percent": {"450 nm": 59, "550 nm": 58, "633 nm": 57, "650 nm": 58}, "permittivity_at_633_nm": {"ε1": -5.7, "ε2": 9.6}, "dip_in_reflectance": {"wavelength_nm": 400, "reflectance_percent": 53}, "interband_ε2": {"0.5 eV": 14, "0.75 eV": 5.3, "1 eV": 11, "1.25 eV": 11, "1.5 eV": 8.1, "2 eV": 9.3, "3 eV": 5.0, "5 eV": 1.9}, "plasmonic_quality_−ε1/ε2_at_633_nm": 0.6, "colour_CIELAB": {"L*": 81, "a*": -2, "b*": -1, "C*": 2}, "sunlight_absorbed_by_an_opaque_piece_percent": 31, "daylight_through_a_10_nm_film_percent": 40, "width_of_hyperbolic_range_eV": 0.0, "absorption_of_a_small_sphere_in_water_um2_per_um3": {"400 to 700 nm": 35, "700 to 1350 nm": 8.1}, "mean_interband_ε2_from_800_to_2500_nm": 9.0}, "ground_state": {"method": "r²SCAN", "program": "dft", "energy_above_hull_meV_per_atom": 31, "magnetic_order": "none"}, "notes_on_the_results": {"notes": ["The free electrons' plasma energy is 5.03 eV (4.8 along a, 5.0 along b and 5.2 along c). With the transitions between bands, the lowest plasmon lies at 9.61 eV, where the mean ε₁ rises through zero and ε₂, with the free electrons' part, is 0.16.", "Up to 8 eV, the mean ε₂ of the transitions between bands has local peaks of 13 at 1.1 eV and 2.7 at 5.4 eV. It is already over 1 at 0.3 eV, the lowest energy that is looked at, so no onset is given. A clear window, in which it stays under 1 just above the plasmon, is looked for only where the plasmon lies under 5 eV.", "Between 0.5 and 5 eV, a small sphere of it in water absorbs with its most prominent peak at 4.13 eV, where its cross-section for each volume is 199 μm² per μm³ and ε is −2.9 + 2.0i. The sphere's plasmon needs ε₁ near −3.5 and a small ε₂."]}, "run_times": {"this_property": ["r²SCAN single point with independent-particle optics (12 atoms, 160 k-points, 80-point k-mesh for the optics, 196 bands, k·p interpolation between the k-points): 3.1 min on 4 vCPUs (AMD EPYC)."]}}